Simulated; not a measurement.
{"formula": "Ba2RhPt", "space_group": "R3m", "property": "one free layer's structure and bands, and the energy to peel it off the crystal", "method": {"name": "r²SCAN+rVV10", "program": "dft", "known_error": "Layers with moments or a Hubbard U are all but untested against measurement, and in our tests of r²SCAN+rVV10 on others its exfoliation energies lay within the wide scatter of measurements for three crystals and 35% under the one measurement for a fourth, and of gapless layers only graphene has been compared, whose work function it put 0.3 eV too low."}, "notes": ["The layer's values leave out spin–orbit coupling.", "The free layer keeps the order of spins that it has within the crystal, and no other was tried.", "r²SCAN can give a metal moments that the real one lacks, so the layer's may be false, and so may the bands that it has with them.", "The layer was relaxed with about 14 Å of vacuum between its images, keeping its symmetry, and wasn't tested for distortions or unstable vibrations. Its cell is converged to about 0.3% by its stress, with any steps made between relaxations in fixed cells.", "The space group and the ground state are the bulk crystal's, as are the sizes of the errors in the later notes, though their warnings about the method hold for the layer too.", "The remaining notes are on the crystal's structure and ground state.", "r²SCAN+rVV10 can give a metal moments that are too large, or that the real one lacks, and can choose the wrong order."], "caution": "Some of these results are doubtful; see the notes after them.", "values": {"exfoliation_energy_meV_per_Å2": 32.9, "exfoliation_energy_meV_per_atom": 142, "layer_band_gap_eV": 0.0, "layer_states_at_fermi_level_per_eV_per_atom": 0.51, "layer_work_function_eV": 2.73, "layer_magnetic_order": "ferromagnetic", "layer_net_moment_μB_per_formula_unit": 0.5, "layer_thickness_between_outermost_nuclei_Å": 4.02, "layer_strain_when_freed_percent": 0.2, "layer_spacing_in_the_crystal_Å": 8.44, "shortest_contact_between_layers_Å": 5.1}, "structure": {"free_layer": {"layer_group_in_its_standard_setting": "p-6m2", "cell": {"a": 4.466, "b": 4.466, "gamma": 120.0}, "columns": ["element", "x", "y", "height_Å"], "atoms": [["Ba", 0.0, 0.0, -2.012], ["Ba", 0.0, 0.0, 2.012], ["Rh", 0.6667, 0.3333, 0.0], ["Pt", 0.3333, 0.6667, 0.0]], "relaxed_in": "r²SCAN+rVV10"}, "bulk_crystal": {"cell": {"a": 4.457, "c": 25.316}, "sites": [["Ba", "3a", 0, 0, 0], ["Ba", "3a", 0, 0, 0.1595], ["Rh", "3a", 0, 0, 0.413], ["Pt", "3a", 0, 0, 0.7465]], "relaxed_in": "r²SCAN+rVV10", "starting_structure": "a calculated one from the Alexandria database"}}, "ground_state": {"method": "r²SCAN+rVV10", "program": "dft", "energy_above_hull_meV_per_atom": 22, "magnetic_order": "ferromagnetic", "kind_of_order_is_decided_in_this_method": false}, "notes_on_the_results": {"notes": ["Those differ slightly, which adds to the error of any difference between the runs, and can by itself fail a check.", "The shortest contact between the crystal's layers is Ba–Ba, which may be partly a chemical bond, unlike those in the van der Waals crystals of our tests.", "The remaining notes are on the crystal's structure and ground state.", "The crystal's relaxation began in space group Cm with 4 atoms in the primitive cell, and ended within 0.03 Å of the higher symmetry of space group R3m.", "The magnetic order is undecided, since no order with opposed spins was tried."]}, "run_times": {"this_property": ["r²SCAN+rVV10 single point, 2 runs (4 atoms, 1,352 k-points, spin-polarised): 70 to 84 s each on 16 vCPUs (AMD EPYC).", "r²SCAN+rVV10 single point, 2 runs (4 atoms, 169 k-points, spin-polarised, cell with vacuum): 49 to 87 s each on 16 vCPUs (AMD EPYC).", "r²SCAN+rVV10 relaxation in a fixed cell, 5 runs (4 atoms, 169 k-points, spin-polarised, cell with vacuum, 4 steps): 76 s to 3.6 min each on 16 vCPUs (AMD EPYC), summing to 12 min.", "r²SCAN+rVV10 relaxation in a fixed cell, 4 runs (4 atoms, 169 k-points, cell with vacuum, 4 steps): 83 s to 1.8 min each on 4 vCPUs (AMD EPYC), summing to 6.2 min.", "r²SCAN+rVV10 single point with band energies, 3 runs (4 atoms, 169 k-points, bands at 90 k-points, spin-polarised, cell with vacuum): 48 to 86 s each on 16 vCPUs (AMD EPYC), summing to 3.4 min.", "Together these used 5.7 vCPU-hours."]}}